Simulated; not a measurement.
{"material": "HfO2 with Y on 3.12% of the cation sites and V on 3.12% of the cation sites, stress-free", "series": ["HfO2 with 1 Y on cation sites and 1 X on cation sites, in a cell of 32 formula units, stress-free: the element X changes", "Fluorite oxides with 1 Y on cation sites and 1 V on cation sites, in a cell of 32 formula units, stress-free: the host changes", "HfO2 with 1 X on cation sites and 1 V on cation sites, in a cell of 32 formula units, stress-free: the element X changes", "HfO2 with n Y on cation sites and n V on cation sites, in a cell of 32 formula units, stress-free: the number n changes"], "method": "Plane-wave PAW DFT in our DFT code, with static nuclei, in a neutral periodic cell of 32 formula units, Hf30YVO64. Structures were searched with the learned potential PET-MAD, which also proposed the steps, and relaxed on r²SCAN+rVV10's forces at the k-point (¼, ¼, ¼). Values in r²SCAN, PBEsol and LDA are each relaxed again in that functional, on its own lattice, and HSE06's are single points on the r²SCAN+rVV10 structures. Energies, gaps and charges are taken on four k-points that include Γ, after a search for lower electronic states, which also tries spin in the main method, and in the others if the gap is narrow. A gap is between the last filled and the first empty level there, a defect's included. The smooth cutoff is centred at 570 eV, or 510 eV in HSE06. The cell's edges are free and its angles held. The polar phase's long axis is a, its polar and spacer layers alternate along b, and its polar axis is c. Space groups are those of the pure oxides. The starting state was tested for a plateau by relaxing its atoms further, towards 0.001 eV/Å, and then its cell if they moved, and any fall of over 0.5 meV per formula unit was kept. The reversed states and any minimum on a route weren't tested so. The cations are in one fixed quasi-random arrangement. Coordinations are Hoppe's effective ones, with their weighted bond lengths. The dopants' and vacancies' sites aren't searched again in the reversed state, so it can differ in energy. Uniform reversal is a climbing elastic band on which the rows of anions along c are held in step, as is the ions' net shift along a and b. The atoms are otherwise free. A barrier is its top over the starting state. That top wasn't tested for a second unstable direction, so a lower way may lie beside it. The polarisation is half the charge that a reversal moves along c, by Berry phases. Those phases, and the images' and the reversed state's energies, are at (¼, ¼, ¼). The steepest slope is the field along c at which the band's own path would run downhill throughout. Nothing is relaxed in a field, so it only estimates the intrinsic coercive field. Real films switch by nuclei and moving walls, at lower fields. The free path holds no atoms, and its barrier depends on the cell's size. It was searched with PET-MAD, on which its way between the saddles rests. The other methods have only the saddle that is highest in the main one.", "known_errors": ["The checks against measurements give mean differences, for r²SCAN+rVV10 unless another method is named. Our marks were set beforehand. A value's is in brackets, and changes between compositions or stresses have to be within 50% of their size, with 80% going the right way.", "The polarisation by the tetragonal route, against spontaneous ones inferred from Y-doped HfO2 films: 12% off on 3 values (mark 20%). This met our marks.", "That polarisation, against √3 times the remanent one of (111) HfO2 films with Ce, Y or Zr: 2.1 times as large on 5 values (mark 20%); the changes are 46% off; 2 of 2 go the right way. This missed our marks. A remanent value counts only the part of a film that is polar and switches.", "The steepest slope of a uniform reversal's energy against its polarisation, on the route where it's least, against the coercive fields along c of (111) HfO2 films with Ce, Y or Zr: 7.7 times as large on 5 values (mark 50%). This missed our marks. Films switch by nuclei and moving walls.", "Barriers have no measured values. Other dopants weren't checked, nor the effects of vacancies or strain.", "VASP's r²SCAN+rVV10 differs by 4% on 22 barriers (of 74 meV per formula unit on average).", "In undoped crystals, on 24 barriers (of 106 meV per formula unit on average), the differences from the RPA are 5% for r²SCAN+rVV10, 7% for r²SCAN, 5% for PBEsol, 9% for LDA and 12% for HSE06.", "The free path is searched twice, the second time harder, and the lower sound one is kept. ", "Our DFT code warns that the Berry phases' mesh is coarse, but 2×2×4 k-points changed 15 polarisations by 0.3% at most.", "Another quasi-random arrangement of the dopants changed 48 uniform barriers by 11% on average, and 37 meV per formula unit at most."], "doubts": ["Some of these results are doubtful; see the notes after them."], "starting_state": {"r²SCAN+rVV10": {"a_b_c_A": [5.252, 5.019, 5.05], "volume_per_cation_site_A3": 33.28, "by_element": {"Y": {"coordination": 6.8, "bond_A": 2.253, "bader_charge_e": 2.25}, "Hf": {"coordination": 6.7, "bond_A": 2.127, "bader_charge_e": 2.73}, "V": {"coordination": 4.9, "bond_A": 1.856, "bader_charge_e": 2.36}, "O": {"coordination": 3.3, "bond_A": 2.115, "bader_charge_e": -1.35}}, "mean_anion_shifts_from_fluorite_A": {"tetragonal_along_a": 0.365, "polar_along_c": 0.268, "antipolar_along_c": 0.279}}, "gap_eV": {"r²SCAN+rVV10": 1.88, "HSE06": 3.04}}, "uniform_reversal": {"by the tetragonal structure": {"motion": "The threefold oxygens go back through their fluorite sites, and the same layers end polar.", "barrier_meV_per_formula_unit": {"r²SCAN+rVV10": 55.3, "r²SCAN": 52.8, "PBEsol": 53.0, "LDA": 55.1, "HSE06": 47.3}, "polarisation_uC_per_cm2": {"r²SCAN+rVV10": 49.7, "r²SCAN": 46.9, "PBEsol": 50.2, "LDA": 54.0}, "steepest_slope_as_a_field_there_and_back_MV_per_cm": {"r²SCAN+rVV10": [17.9, 15.1], "r²SCAN": [18.0, 14.3], "PBEsol": [17.8, 14.2], "LDA": [17.5, 15.3]}, "reversed_state's_energy_meV_per_formula_unit": {"r²SCAN+rVV10": -4.7, "r²SCAN": -4.8, "PBEsol": -4.1, "LDA": -3.9}, "r²SCAN+rVV10": {"tetragonal_minimum": "a distorted one, in which only 57% of the Hf and Zr that could have eight bonds keep them", "anions'_mean_travel_against_the_cations_A": 0.535, "effective_charge_of_an_anion_over_that_travel_e": -1.93, "images": {"charge_switched_uC_per_cm2": [0.0, 6.5, 12.5, 18.5, 24.8, 36.4, 45.3, 55.2, 70.4, 77.6, 85.1, 92.1, 99.3], "energy_meV_per_formula_unit": [0.0, 10.1, 31.7, 49.2, 55.3, 44.2, 34.5, 40.1, 47.8, 43.2, 26.5, 5.4, -4.7], "largest_force_left_eV_per_A": 0.03}}, "top": {"r²SCAN+rVV10": {"a_b_c_A": [5.23, 5.059, 5.06], "volume_per_cation_site_A3": 33.47, "by_element": {"Y": {"coordination": 7.3, "bond_A": 2.292, "bader_charge_e": 2.26}, "Hf": {"coordination": 6.3, "bond_A": 2.118, "bader_charge_e": 2.73}, "V": {"coordination": 4.0, "bond_A": 1.752, "bader_charge_e": 2.33}, "O": {"coordination": 3.1, "bond_A": 2.099, "bader_charge_e": -1.35}}, "mean_anion_shifts_from_fluorite_A": {"tetragonal_along_a": 0.318, "polar_along_c": 0.126, "antipolar_along_c": 0.105}}, "gap_eV": {"r²SCAN+rVV10": 2.47, "HSE06": 3.62}}}, "with the layers changing roles": {"motion": "The spacer layers turn polar as the polar ones turn into spacers. Halfway is the Pbcn structure, or the tetragonal one where the antipolar shift vanishes.", "barrier_meV_per_formula_unit": {"r²SCAN+rVV10": 71.6, "r²SCAN": 46.7, "PBEsol": 70.2, "LDA": 112.6, "HSE06": 34.4}, "HSE06_along_the_band": {"about": "The r²SCAN+rVV10 top is image 8, where the start is 0. HSE06 was run on each inner image whose r²SCAN+rVV10 energy over the start is positive and exceeds 80% of HSE06's at that top, and its highest counts as its top. Its own path wasn't relaxed.", "energy_by_image_meV_per_formula_unit": {"2": 20.8, "3": 29.9, "4": 25.1, "5": 5.4, "6": -9.9, "7": 7.5, "8": 30.6, "9": 34.4, "10": 23.6}}, "another_way": "In r²SCAN+rVV10 this band keeps an antipolar shift halfway, as the Pbcn structure does. A second band to the same state, begun by the tetragonal structure, has a barrier of 58.9 meV per formula unit. So this route's other values aren't for the lowest way to that state.", "polarisation_uC_per_cm2": {"r²SCAN+rVV10": 49.9, "r²SCAN": 47.2, "PBEsol": 50.5, "LDA": 54.1}, "steepest_slope_as_a_field_there_and_back_MV_per_cm": {"r²SCAN+rVV10": [14.1, 15.0], "r²SCAN": [14.7, 12.0], "PBEsol": [13.5], "LDA": [18.5, 19.4]}, "reversed_state's_energy_meV_per_formula_unit": {"r²SCAN+rVV10": -0.6, "r²SCAN": -0.4, "PBEsol": -0.7, "LDA": -0.8}, "antipolar_shift_near_halfway_A": {"r²SCAN+rVV10": 0.39, "r²SCAN": 0.4, "PBEsol": 0.39, "LDA": 0.39}, "r²SCAN+rVV10": {"anions'_mean_travel_against_the_cations_A": 0.537, "effective_charge_of_an_anion_over_that_travel_e": -1.93, "images": {"charge_switched_uC_per_cm2": [0.0, 9.2, 19.4, 28.6, 36.0, 44.6, 49.9, 55.1, 64.0, 71.4, 80.3, 90.3, 99.9], "energy_meV_per_formula_unit": [0.0, 12.8, 41.8, 63.0, 68.9, 61.6, 54.5, 62.6, 71.7, 65.3, 43.8, 13.2, -0.6], "largest_force_left_eV_per_A": 0.06}}, "top": {"r²SCAN+rVV10": {"a_b_c_A": [5.518, 4.988, 5.117], "volume_per_cation_site_A3": 35.21, "by_element": {"Y": {"coordination": 6.2, "bond_A": 2.244, "bader_charge_e": 2.25}, "Hf": {"coordination": 5.8, "bond_A": 2.084, "bader_charge_e": 2.73}, "V": {"coordination": 4.9, "bond_A": 1.841, "bader_charge_e": 2.39}, "O": {"coordination": 2.8, "bond_A": 2.073, "bader_charge_e": -1.35}}, "mean_anion_shifts_from_fluorite_A": {"tetragonal_along_a": 0.489, "polar_along_c": -0.085, "antipolar_along_c": 0.316}}, "gap_eV": {"r²SCAN+rVV10": 2.4, "HSE06": 3.54}}}, "across the cation planes": {"motion": "The threefold oxygens go on through a plane of cations, by the Pbcm structure. That moves charge the opposite way to the other two routes.", "barrier_meV_per_formula_unit": {"r²SCAN+rVV10": 155.0, "r²SCAN": 170.9, "PBEsol": 155.2, "LDA": 148.2, "HSE06": 188.6}, "polarisation_uC_per_cm2": {"r²SCAN+rVV10": 71.6, "r²SCAN": 73.5, "PBEsol": 71.2, "LDA": 69.9}, "steepest_slope_as_a_field_there_and_back_MV_per_cm": {"r²SCAN+rVV10": [16.7, 15.9], "r²SCAN": [17.5, 16.7], "PBEsol": [17.6, 16.4], "LDA": [17.8, 16.9]}, "reversed_state's_energy_meV_per_formula_unit": {"r²SCAN+rVV10": -0.6, "r²SCAN": -0.4, "PBEsol": -0.8, "LDA": -0.9}, "r²SCAN+rVV10": {"anions'_mean_travel_against_the_cations_A": 0.725, "effective_charge_of_an_anion_over_that_travel_e": -2.05, "images": {"charge_switched_uC_per_cm2": [0.0, 8.6, 19.6, 33.7, 51.3, 71.4, 92.2, 110.2, 124.3, 134.8, 143.2], "energy_meV_per_formula_unit": [0.0, 9.5, 38.2, 86.7, 135.5, 154.9, 133.7, 84.5, 38.5, 9.8, -0.6], "largest_force_left_eV_per_A": 0.07}}, "top": {"r²SCAN+rVV10": {"a_b_c_A": [5.248, 4.963, 4.965], "volume_per_cation_site_A3": 32.33, "by_element": {"Y": {"coordination": 6.7, "bond_A": 2.271, "bader_charge_e": 2.24}, "Hf": {"coordination": 6.3, "bond_A": 2.117, "bader_charge_e": 2.72}, "V": {"coordination": 5.2, "bond_A": 1.879, "bader_charge_e": 2.34}, "O": {"coordination": 3.1, "bond_A": 2.097, "bader_charge_e": -1.34}}, "mean_anion_shifts_from_fluorite_A": {"tetragonal_along_a": 0.372, "polar_along_c": 0.619, "antipolar_along_c": 0.618}}, "gap_eV": {"r²SCAN+rVV10": 2.0, "HSE06": 3.11}}}}, "easiest_uniform_route": {"r²SCAN+rVV10": "by the tetragonal structure", "r²SCAN": "with the layers changing roles", "PBEsol": "by the tetragonal structure", "HSE06": "with the layers changing roles", "note": "r²SCAN+rVV10 counts the second band with the layers changing roles. The other methods have only the first bands."}, "lowest_free_path_found": {"search": "PET-MAD relaxed 14 paths, towards 3 reversed states. The one that was kept, by its r²SCAN+rVV10 top, began as the route by the tetragonal structure, taken as a moving front. It has 2 high summits in PET-MAD, of which r²SCAN+rVV10 refined 1. No path began from the second, lower band with the layers changing roles, which might have led to a lower one.", "barrier_meV_per_formula_unit": {"r²SCAN+rVV10": 46.4}, "r²SCAN+rVV10": {"barrier_eV_per_cell": 1.48, "barrier_over_the_lowest_uniform_one": 0.84, "rows_of_oxygen_at_the_top": {"under a fifth of the way": 1, "on their way": 7, "over four fifths of the way": 0}}, "top": {"r²SCAN+rVV10": {"a_b_c_A": [5.199, 5.063, 5.063], "volume_per_cation_site_A3": 33.32, "by_element": {"Y": {"coordination": 7.5, "bond_A": 2.297, "bader_charge_e": 2.26}, "Hf": {"coordination": 6.4, "bond_A": 2.125, "bader_charge_e": 2.74}, "V": {"coordination": 4.0, "bond_A": 1.747, "bader_charge_e": 2.33}, "O": {"coordination": 3.1, "bond_A": 2.105, "bader_charge_e": -1.35}}, "mean_anion_shifts_from_fluorite_A": {"tetragonal_along_a": 0.295, "polar_along_c": 0.086, "antipolar_along_c": 0.073}}, "gap_eV": {"r²SCAN+rVV10": 2.66, "HSE06": 3.82}}}, "changes": {"from": "HfO2, stress-free", "the barrier to uniform reversal by the tetragonal structure, in meV per formula unit": {"r²SCAN+rVV10": -30.3, "r²SCAN": -31.8, "PBEsol": -26.8, "LDA": -23.8, "HSE06": -32.9, "methods_agree_on_the_sign": "yes"}, "the barrier to uniform reversal with the layers changing roles, in meV per formula unit": {"r²SCAN+rVV10": -21.2, "r²SCAN": -18.8, "PBEsol": -20.1, "LDA": -22.0, "HSE06": -17.6, "methods_agree_on_the_sign": "yes"}, "the barrier to uniform reversal across the cation planes, in meV per formula unit": {"r²SCAN+rVV10": -12.7, "r²SCAN": -11.1, "PBEsol": -15.3, "LDA": -18.0, "HSE06": -11.5, "methods_agree_on_the_sign": "yes"}, "the barrier on the lowest free path found, in meV per formula unit": {"methods_agree_on_the_sign": "yes among these, but there is no value in r²SCAN, PBEsol and LDA", "note": "The two paths lead to different reversed states, by different routes, which the methods can rank differently."}, "the polarisation that reverses by the tetragonal structure, in μC/cm²": {"r²SCAN+rVV10": -4.2, "r²SCAN": -5.3, "PBEsol": -4.2, "LDA": -2.9, "methods_agree_on_the_sign": "yes"}, "the polarisation that reverses across the cation planes, in μC/cm²": {"r²SCAN+rVV10": 3.4, "r²SCAN": 4.2, "PBEsol": 3.5, "LDA": 2.5, "methods_agree_on_the_sign": "yes"}}, "r²SCAN+rVV10_structure_at_the_top_by_the_tetragonal_structure": {"cell_A": [[10.461, 0.0, 0.0], [0.0, 10.118, 0.0], [0.0, 0.0, 10.12]], "fractional_positions": {"Y": "0.0092 0.9956 0.0134", "Hf": "0.0031 0.0040 0.5151; 0.9920 0.2457 0.2578; 0.9968 0.2506 0.7590; 0.0090 0.4991 0.0103; 0.9969 0.5090 0.5153; 0.9886 0.7429 0.2671; 0.9948 0.7462 0.7682; 0.2369 0.9943 0.2666; 0.2372 0.0029 0.7565; 0.2496 0.2475 0.0087; 0.2612 0.2393 0.5024; 0.2430 0.5027 0.7551; 0.2662 0.7510 0.0161; 0.2586 0.7365 0.5053; 0.5025 0.0101 0.0080; 0.5090 0.0014 0.5015; 0.5008 0.2489 0.2609; 0.4838 0.2422 0.7582; 0.5095 0.5091 0.0053; 0.5158 0.4957 0.5105; 0.5084 0.7572 0.2525; 0.4855 0.7462 0.7544; 0.7490 0.0074 0.2538; 0.7442 0.0079 0.7593; 0.7590 0.2475 0.0060; 0.7617 0.2450 0.5112; 0.7447 0.5050 0.2585; 0.7431 0.5068 0.7644; 0.7531 0.7591 0.0019; 0.7503 0.7517 0.5112", "V": "0.2417 0.4964 0.2660", "O": "0.1531 0.1187 0.1374; 0.1058 0.1364 0.3851; 0.1445 0.1344 0.6299; 0.1124 0.1462 0.8822; 0.0887 0.3610 0.1344; 0.1687 0.3947 0.3895; 0.0868 0.3925 0.6494; 0.1627 0.3979 0.9018; 0.1676 0.6009 0.1497; 0.0994 0.6403 0.3991; 0.1430 0.6388 0.6445; 0.1031 0.6443 0.9046; 0.1117 0.8556 0.1657; 0.1639 0.8970 0.4294; 0.0728 0.9027 0.6762; 0.1711 0.8906 0.9103; 0.4018 0.1503 0.1204; 0.3602 0.1090 0.3757; 0.3920 0.1110 0.6262; 0.3539 0.1155 0.8793; 0.3292 0.3878 0.1743; 0.4217 0.3447 0.4232; 0.3297 0.3511 0.6622; 0.4117 0.3592 0.9156; 0.4154 0.6456 0.1189; 0.3418 0.5960 0.3652; 0.3927 0.6123 0.6219; 0.3533 0.6173 0.8780; 0.3570 0.8854 0.1555; 0.4113 0.8453 0.4128; 0.3253 0.8490 0.6649; 0.4162 0.8569 0.9114; 0.6467 0.1419 0.1399; 0.6098 0.1321 0.3855; 0.6420 0.1358 0.6365; 0.6029 0.1442 0.8893; 0.5775 0.4057 0.1677; 0.6674 0.3892 0.4108; 0.5825 0.3939 0.6710; 0.6669 0.4019 0.9198; 0.6599 0.6432 0.1413; 0.5969 0.6320 0.3873; 0.6442 0.6336 0.6382; 0.6043 0.6431 0.8865; 0.6018 0.8957 0.1454; 0.6572 0.8845 0.3927; 0.5820 0.8866 0.6483; 0.6560 0.9000 0.9008; 0.8898 0.1200 0.1445; 0.8558 0.1132 0.3934; 0.8952 0.1281 0.6382; 0.8541 0.1227 0.8835; 0.8339 0.3613 0.1558; 0.9179 0.3623 0.4041; 0.8366 0.3735 0.6492; 0.9113 0.3652 0.9003; 0.9090 0.6051 0.1507; 0.8473 0.6169 0.3958; 0.8927 0.6258 0.6439; 0.8538 0.6160 0.8965; 0.8487 0.8619 0.1515; 0.9102 0.8628 0.4038; 0.8325 0.8767 0.6416; 0.8955 0.8618 0.8920"}}, "notes_on_the_results": {"doubts": ["r²SCAN+rVV10 found no saddle near the free path's top, which was only relaxed across PET-MAD's path, and wasn't relaxed in other functionals.", "The free path's top lies at 1.25 eV a cell in PET-MAD and 1.48 in r²SCAN+rVV10, where an atom has moved 0.63 Å from the path. So the search is a poor guide here, and it wasn't tested that this saddle still joins the two states."]}, "run_times": ["tighter r²SCAN+rVV10 relaxations of the phases in our DFT code, 15 runs (96 atoms): 66 to 110 s each on 8 vCPUs (AMD EPYC 9755, Intel Xeon 6975P-C).", "one route's r²SCAN+rVV10 relaxations and elastic bands in our DFT code, with starts and steps from PET-MAD, 5 runs (96 atoms): 636 to 1,391 s each on 8 vCPUs (AMD EPYC 9755).", "a search for paths with PET-MAD, and its r²SCAN+rVV10 saddles in our DFT code, 2 runs (96 atoms): 1,254 to 1,344 s each on 16 vCPUs (AMD EPYC 9755, Intel Xeon 6975P-C).", "r²SCAN+rVV10 single points in our DFT code, with a search for lower electronic states and Bader charges (96 atoms): 2,792 s on 8 vCPUs (AMD EPYC 9755).", "the phases, bands and saddle relaxed again in r²SCAN, in our DFT code, with steps from PET-MAD (96 atoms): 2,398 s on 8 vCPUs (AMD EPYC 9755).", "tighter r²SCAN relaxations of the phases in our DFT code (96 atoms): 383 s on 8 vCPUs (AMD EPYC 9755).", "r²SCAN single points in our DFT code, with a search for lower electronic states (96 atoms): 831 s on 8 vCPUs (AMD EPYC 9755).", "the phases, bands and saddle relaxed again in PBEsol, in our DFT code, with steps from PET-MAD (96 atoms): 2,248 s on 8 vCPUs (AMD EPYC 9755).", "tighter PBEsol relaxations of the phases in our DFT code (96 atoms): 364 s on 8 vCPUs (AMD EPYC 9755).", "PBEsol single points in our DFT code, with a search for lower electronic states (96 atoms): 242 s on 8 vCPUs (AMD EPYC 9755).", "the phases, bands and saddle relaxed again in LDA, in our DFT code, with steps from PET-MAD (96 atoms): 2,329 s on 8 vCPUs (AMD EPYC 9755).", "tighter LDA relaxations of the phases in our DFT code (96 atoms): 296 s on 8 vCPUs (AMD EPYC 9755).", "LDA single points in our DFT code, with a search for lower electronic states (96 atoms): 267 s on 8 vCPUs (AMD EPYC 9755).", "HSE06 single points in our DFT code, with a search for lower electronic states, 2 runs (96 atoms): 83 to 88 s each on one H100.", "r²SCAN+rVV10 single points in our DFT code, with a search for lower electronic states and Berry phases (96 atoms): 2,828 s on 8 vCPUs (AMD EPYC 9755).", "r²SCAN single points in our DFT code, with a search for lower electronic states and Berry phases (96 atoms): 3,327 s on 8 vCPUs (AMD EPYC 9755).", "PBEsol single points in our DFT code, with a search for lower electronic states and Berry phases (96 atoms): 857 s on 8 vCPUs (AMD EPYC 9755).", "LDA single points in our DFT code, with a search for lower electronic states and Berry phases (96 atoms): 774 s on 8 vCPUs (AMD EPYC 9755).", "r²SCAN+rVV10 single points in our DFT code, with a search for lower electronic states, 3 runs (96 atoms): 212 to 393 s each on 8 vCPUs (AMD EPYC 9755)."]}